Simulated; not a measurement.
{"series": "Guests put into the same voids of amorphous Cu₅₀Zr₅₀, in which only the guest changes", "guest": "Nb", "host": "amorphous Cu₅₀Zr₅₀", "what": "One extra Nb atom, put in turn into each cell's roomiest void and the roomiest that lies 4.5 Å or more from that, and the lowest way that was found out of the place in which it comes to rest. That can be the site of a host atom, which it has pushed away. These are single hops, often uphill or with neighbours moving too, and not a path across the film.", "method": "Plane-wave PAW DFT in our DFT code, in neutral cells at the host's own lattice, with a Gaussian smearing of 0.1 eV and no vibrational terms. r²SCAN relaxed the atoms to about 0.025 eV/Å, and ran climbing-image elastic bands to 0.06, at the one k-point (¼, ¼, ¼) and without the program's default test that a top has only one unstable direction. Its energies are single points with a search for lower electronic states, on a shifted 2×2×2 mesh, with a smooth cutoff centred on 510 eV, and are extrapolated to no smearing. PBEsol and RPBE have the same structures, scaled to the host's volume in that functional, with no relaxation or search of their own, so a very low barrier can come out negative. They start from r²SCAN's state, or for a foreign guest from V to Ni afresh, with a moment on it.", "search": "The learned potential PET-MAD-S 1.6 let the guest fall, up to six times, to any lower state that it found within 2 Å or behind a barrier under 0.3 eV. It then pulled it in up to 16 directions until it rested in a well 2 Å or more away, and relaxed up to six of those paths. r²SCAN ran up to four of the lowest. From r²SCAN's start, another learned potential then made bands to up to 32 points around the guest, and r²SCAN ran up to three of the lowest. Where r²SCAN met a lower start, both searches proposed again from there, for up to six rounds in all. r²SCAN's lowest band from the last start that moves the guest 1.8 Å or more is given, with any that ends in a well preferred.", "definitions": "The solution energy is the cell's with the guest, less the host's and that of an atom of the guest's element. Where the host relaxed to a lower state once the guest was taken out, that state is the reference (host_settled_by_eV). The barrier is the path's top over its start, and the top over the element is the sum of those two. Any settling of the glass along the path counts in its top and end. An element's reference is its crystal, relaxed in each functional: body-centred cubic Nb. A rate is (kT/h) exp(−barrier/kT), with that prefactor assumed, for a guest that is already at the start. It ignores the hop back, and so is no rate of diffusion. Neighbours lie within 0.45 Å of the sum of the two covalent radii. Charges and volumes are Bader's, and are null where the program warned of unstable basins at or beside the guest, and for Be, whose charges proved erratic. Moments are Hirshfeld's, and in a host that is otherwise no magnet a small one on the cell alone may be an artefact. atoms_near lists those within 3.6 Å of the guest, by their x, y and z from it in Å. band is at the one k-point, and gives each image's distance of the guest from its start in Å, and its energy in eV. Of the other bands, an unfinished one was usually stopped as too high, so its top is no saddle, and one to no well ends under 0.05 eV below its top. band's_warnings are the program's own codes. estimated_change_at_a_relaxed_volume_eV comes from the pressures and the bulk modulus, and isn't included in any value.", "lab_check": "This missed its check. In 16 scored cases in glasses of metals alone, the main method's mean barrier was on average 48% from the measured activation energy of diffusion (Hahn et al., 1987; Dörner and Mehrer, 1991; Sharma et al., 1994; Faupel et al., 2003; Rigoni et al., 2024), and too low in all, where our mark was 20%. So these single hops' barriers and rates shouldn't be taken for those of long-range diffusion. Changes between guests in one glass were off by a mean of 0.18 eV, or 65% of their measured size, and 8 of the 8 over 0.3 eV had the right sign. Ag's mean barrier in CuZr was 32% over a doubtful measurement that we had set aside beforehand. No solution energy was checked.", "known_errors": "Sites differ, so in nitrides and carbides a case's mean solution energy has a standard error of about 0.24 eV (34% of its typical size), and its mean barrier one of 0.23 eV (18%). In other hosts those are 0.16 eV (26%) and 0.18 eV (16%). A missed path leaves a barrier too high, and a missed site leaves a solution energy too high and usually its barrier too low. A settling of the glass that no run exposed counts as binding, and leaves a solution energy too low. The later rounds of the search lowered the first round's top by over 0.1 eV in 161 of 791 voids. In 5% of hops the motion across the top is chiefly the host's, so the barrier of the guest's own step may differ. In 15 cases, a search twice as hard from another seed moved 90 solution energies by a mean of 0.24 eV (31% of their mean size): 22 down and 14 up by over 0.1 eV, and at worst by 2.0. It moved 88 barriers by a mean of 0.29 eV (22% of their mean size): 22 down and 24 up by over 0.1 eV, and at worst by 2.5. It moved those 15 cases' mean barriers by a mean of 0.16 eV (12% of their mean size). Going from the one k-point to the mesh moved 1309 barriers of voids and vacancies by a mean of 0.05 eV (5% of their mean size), and a 3×3×3 mesh then moved 16 voids' barriers by a mean of 0.02 eV (1% of their mean size). VASP's r²SCAN, on the same structures, differed from 23 barriers by a mean of 0.005 eV (0.5% of their mean size). The test of a top's order left 13 voids' barriers unchanged, 12 of them in metallic glasses. Three more, in trial cells of nitrides, gave no comparison, as the repeat found a lower start. No larger cell was tried.", "the_host": {"cells": "3 periodic cells with no surface, chosen from four or five for a low energy and no strong Bragg peak, though so small a cell can be partly ordered or demixed. Learned potentials quenched them from the melt (NEP89, under 1 GPa, at about 1 and 6 K/ps). The learned PET-MAD-S 1.6 annealed each briefly and kept whichever of 530 or more local disturbances, swaps of unlike atoms among them, lowered it, and r²SCAN relaxed it to about zero stress. Such a glass can still settle further, and a deposited film can be more porous, less pure or crystalline.", "atoms_in_a_cell": {"Cu": 50, "Zr": 50}, "in_r²SCAN_without_spin": {"density_g_cm3": 7.39, "one_cell's_rough_bulk_modulus_GPa": 120, "states_at_the_Fermi_level_per_eV_and_atom": 0.82}}, "over_the_voids": {"solution_energy_eV": {"count": 6, "mean": {"r²SCAN": 1.04, "PBEsol": 1.01, "RPBE": 0.98}, "r²SCAN's_range": [0.78, 1.39], "r²SCAN's_standard_error": 0.1, "methods'_agreement_beyond_0.05_eV": {"on_each_member's_sign": {"agree": 6, "disagree": 0}, "on_each_pair's_order": {"agree": 12, "disagree": 0, "too_close_to_tell": 3}}}, "barrier_eV": {"count": 6, "mean": {"r²SCAN": 0.77, "PBEsol": 0.75, "RPBE": 0.69}, "r²SCAN's_range": [0.41, 1.1], "r²SCAN's_standard_error": 0.11, "methods'_agreement_beyond_0.05_eV": {"on_each_member's_sign": {"agree": 6, "disagree": 0}, "on_each_pair's_order": {"agree": 11, "disagree": 1, "too_close_to_tell": 3}}}, "top_over_the_element_eV": {"count": 6, "mean": {"r²SCAN": 1.81, "PBEsol": 1.76, "RPBE": 1.67}, "r²SCAN's_range": [1.38, 2.5], "r²SCAN's_standard_error": 0.16, "methods'_agreement_beyond_0.05_eV": {"on_each_member's_sign": {"agree": 6, "disagree": 0}, "on_each_pair's_order": {"agree": 12, "disagree": 1, "too_close_to_tell": 2}}}}, "voids": [{"cell": 1, "solution_energy_eV": {"r²SCAN": 1.22, "PBEsol": 1.14, "RPBE": 1.05}, "barrier_eV": {"r²SCAN": 0.41, "PBEsol": 0.35, "RPBE": 0.42}, "top_over_the_element_eV": {"r²SCAN": 1.63, "PBEsol": 1.49, "RPBE": 1.47}, "end_over_start_eV": {"r²SCAN": -0.11, "PBEsol": -0.17, "RPBE": -0.07}, "log10_of_the_hop's_rate_per_s": {"100 °C": {"r²SCAN": 7.3, "PBEsol": 8.2, "RPBE": 7.2, "spread": 1.0}, "400 °C": {"r²SCAN": 10.1, "PBEsol": 10.5, "RPBE": 10.0, "spread": 0.5}}, "in_r²SCAN": {"start's_distance_from_the_void_Å": 0.0, "at_the_start": {"neighbours": {"Cu": {"count": 1, "shortest_Å": 3.02, "mean_Å": 3.02}, "Zr": {"count": 8, "shortest_Å": 2.6, "mean_Å": 2.82}}, "charge_e": -1.53, "volume_Å³": 25.8, "moment_μB": 0.0, "cell's_moment_μB": 0.6, "atoms_near": "Zr 2.44 -0.70 0.56; Zr -0.19 0.54 2.61; Zr -1.43 2.05 -0.95; Zr 0.28 -1.94 -1.82; Zr -2.76 -0.70 0.10; Zr 1.64 0.86 -2.28; Cu -1.29 0.04 -2.74; Zr 1.59 2.42 0.92; Zr -0.51 -2.59 1.64"}, "host_atoms_displaced_over_1_Å_at_the_start": {}, "rise_in_the_cell's_pressure_on_insertion_GPa": 1.5, "estimated_change_at_a_relaxed_volume_eV": {"solution_energy": -0.1, "barrier": 0.03}, "at_the_top": {"neighbours": {"Cu": {"count": 4, "shortest_Å": 2.68, "mean_Å": 2.82}, "Zr": {"count": 7, "shortest_Å": 2.44, "mean_Å": 2.91}}, "charge_e": -0.68, "volume_Å³": 21.5, "moment_μB": 0.0, "atoms_near": "Zr -1.35 -0.60 1.94; Zr -0.20 0.47 -2.54; Cu 2.05 -1.65 0.52; Cu 0.62 -2.24 -1.44; Cu 1.24 0.49 2.40; Zr 2.04 1.85 0.08; Zr -2.11 -1.84 -0.83; Zr -2.71 1.33 -0.20; Cu -0.31 -2.97 0.86; Zr -0.32 2.56 1.89; Zr 2.86 -0.17 -1.87"}, "moving_most_across_the_top": "Cu, 2.7 Å from the guest", "at_the_end": {"neighbours": {"Cu": {"count": 6, "shortest_Å": 2.5, "mean_Å": 2.63}, "Zr": {"count": 5, "shortest_Å": 2.76, "mean_Å": 2.99}}, "charge_e": 0.01, "volume_Å³": 19.1, "moment_μB": 0.0}, "jump_Å": 2.98, "neighbours_left_behind": 6, "other_atoms_that_moved_over_1_Å": ["Zr 1.3"], "band": [[0.0, 0.0], [0.2, 0.12], [0.6, 0.4], [1.1, 0.45], [1.8, 0.52], [2.1], [2.5, 0.45], [2.8, 0.31], [2.9, 0.28], [3.0, 0.19], [3.0, -0.02]], "other_bands'_tops_eV": ["0.54", "0.61", "0.61", "0.75", "0.91 (unfinished)"], "moved_with_spin": false, "rise_in_the_cell's_pressure_from_start_to_top_GPa": -0.2}}, {"cell": 1, "took_the_site_of_a_host_atom": "Zr", "solution_energy_eV": {"r²SCAN": 1.39, "PBEsol": 1.31, "RPBE": 1.27}, "barrier_eV": {"r²SCAN": 1.1, "PBEsol": 1.08, "RPBE": 1.0}, "top_over_the_element_eV": {"r²SCAN": 2.5, "PBEsol": 2.39, "RPBE": 2.27}, "end_over_start_eV": {"r²SCAN": -0.38, "PBEsol": -0.27, "RPBE": -0.3}, "log10_of_the_hop's_rate_per_s": {"100 °C": {"r²SCAN": -2.0, "PBEsol": -1.8, "RPBE": -0.5, "spread": 1.5}, "400 °C": {"r²SCAN": 4.9, "PBEsol": 5.0, "RPBE": 5.7, "spread": 0.8}}, "in_r²SCAN": {"start's_distance_from_the_void_Å": 2.2, "at_the_start": {"neighbours": {"Cu": {"count": 8, "shortest_Å": 2.58, "mean_Å": 2.89}, "Zr": {"count": 7, "shortest_Å": 3.05, "mean_Å": 3.25}}, "charge_e": 0.46, "volume_Å³": 18.9, "moment_μB": 0.0, "cell's_moment_μB": 0.7, "atoms_near": "Cu -1.64 0.55 -1.91; Cu 0.03 -1.31 2.25; Cu 0.02 -2.61 0.14; Cu 0.26 2.40 -1.37; Cu 2.08 -1.44 -1.39; Zr 2.54 -1.25 1.13; Zr 1.03 2.62 1.36; Zr 2.80 1.17 -0.77; Cu -0.13 -2.20 -2.25; Cu -0.18 1.07 3.07; Cu -3.23 0.43 -0.07; Zr 0.81 0.38 -3.17; Zr -2.12 2.29 1.23; Zr -2.32 -0.31 2.43; Zr -2.54 -2.08 -1.01"}, "host_atoms_displaced_over_1_Å_at_the_start": {"Cu": 1, "Zr": 4}, "rise_in_the_cell's_pressure_on_insertion_GPa": 1.32, "estimated_change_at_a_relaxed_volume_eV": {"solution_energy": -0.08, "barrier": -0.02}, "at_the_top": {"neighbours": {"Cu": {"count": 5, "shortest_Å": 2.42, "mean_Å": 2.73}, "Zr": {"count": 6, "shortest_Å": 2.61, "mean_Å": 2.95}}, "charge_e": -0.14, "volume_Å³": 18.9, "moment_μB": 0.0, "atoms_near": "Cu -2.00 -1.23 -0.57; Zr -0.40 1.80 1.84; Cu 0.05 -1.23 -2.39; Zr 1.99 -1.81 -0.45; Zr -1.01 1.23 -2.25; Cu 0.79 2.59 -0.64; Zr -0.79 -1.94 1.90; Cu 1.94 0.74 -1.95; Cu 1.40 -0.55 2.47; Zr 2.64 1.11 0.84; Cu -1.82 2.92 0.01"}, "moving_most_across_the_top": "Zr, 2.6 Å from the guest", "at_the_end": {"neighbours": {"Cu": {"count": 6, "shortest_Å": 2.62, "mean_Å": 2.9}, "Zr": {"count": 8, "shortest_Å": 2.62, "mean_Å": 3.14}}, "charge_e": -0.04, "volume_Å³": 19.9, "moment_μB": 0.0}, "jump_Å": 3.55, "neighbours_left_behind": 9, "other_atoms_that_moved_over_1_Å": ["Zr 3.2", "Zr 3.0", "Cu 2.8", "Zr 2.1", "Zr 1.4", "Zr 1.3", "Zr 1.1"], "band": [[0.0, 0.0], [0.1, 0.1], [0.3, 0.32], [0.6, 0.37], [1.0, 0.7], [1.5, 0.75], [1.9, 0.8], [2.4, 1.08], [2.9, 0.67], [3.4, -0.26], [3.5, -0.35]], "other_bands'_tops_eV": ["1.27 (unfinished)", "1.38 (unfinished)"], "moved_with_spin": false, "rise_in_the_cell's_pressure_from_start_to_top_GPa": 0.15}}, {"cell": 2, "solution_energy_eV": {"r²SCAN": 1.08, "PBEsol": 1.03, "RPBE": 1.02}, "barrier_eV": {"r²SCAN": 0.65, "PBEsol": 0.51, "RPBE": 0.43}, "top_over_the_element_eV": {"r²SCAN": 1.73, "PBEsol": 1.53, "RPBE": 1.45}, "end_over_start_eV": {"r²SCAN": 0.05, "PBEsol": -0.05, "RPBE": 0.0}, "log10_of_the_hop's_rate_per_s": {"100 °C": {"r²SCAN": 4.1, "PBEsol": 6.0, "RPBE": 7.1, "spread": 3.0}, "400 °C": {"r²SCAN": 8.3, "PBEsol": 9.4, "RPBE": 10.0, "spread": 1.7}}, "in_r²SCAN": {"start's_distance_from_the_void_Å": 0.8, "at_the_start": {"neighbours": {"Cu": {"count": 4, "shortest_Å": 2.51, "mean_Å": 2.8}, "Zr": {"count": 8, "shortest_Å": 2.54, "mean_Å": 3.04}}, "charge_e": null, "moment_μB": 0.0, "cell's_moment_μB": 1.6, "atoms_near": "Cu -0.33 -1.36 2.08; Zr 2.14 -0.92 -1.01; Cu -0.79 -0.74 -2.39; Zr -0.93 1.30 2.08; Cu -0.18 -2.72 -0.75; Zr -2.50 -1.40 -0.21; Zr 2.01 2.11 0.53; Zr 0.75 1.62 -2.48; Zr -2.32 1.81 -1.03; Cu -0.30 3.24 -0.05; Zr 2.12 -0.39 2.71"}, "host_atoms_displaced_over_1_Å_at_the_start": {}, "rise_in_the_cell's_pressure_on_insertion_GPa": 1.21, "estimated_change_at_a_relaxed_volume_eV": {"solution_energy": -0.07, "barrier": 0.0}, "at_the_top": {"neighbours": {"Cu": {"count": 5, "shortest_Å": 2.43, "mean_Å": 2.7}, "Zr": {"count": 7, "shortest_Å": 2.81, "mean_Å": 3.2}}, "charge_e": null, "moment_μB": 0.0, "cell's_moment_μB": 0.9, "atoms_near": "Cu -0.02 0.22 -2.42; Cu 1.11 -2.28 0.27; Cu 1.06 -0.47 2.34; Cu -1.55 -0.03 2.31; Zr -2.79 -0.01 -0.29; Zr 2.80 -0.03 0.18; Zr 0.22 2.10 2.15; Cu -1.24 -2.85 -0.13; Zr -1.21 2.92 -0.69; Zr 1.59 2.33 -1.60; Zr 1.70 -1.86 -2.44"}, "moving_most_across_the_top": "Cu, 2.4 Å from the guest", "at_the_end": {"neighbours": {"Cu": {"count": 7, "shortest_Å": 2.48, "mean_Å": 2.71}, "Zr": {"count": 8, "shortest_Å": 2.74, "mean_Å": 3.44}}, "charge_e": 0.55, "volume_Å³": 18.3, "moment_μB": 0.0, "cell's_moment_μB": 1.6}, "jump_Å": 2.49, "neighbours_left_behind": 5, "other_atoms_that_moved_over_1_Å": ["Zr 1.9", "Cu 1.8", "Cu 1.5", "Zr 1.1"], "band": [[0.0, 0.0], [0.2, 0.17], [0.4, 0.42], [0.6, 0.67], [0.9, 0.67], [1.1, 0.7], [1.4], [1.8, 0.7], [2.3, 0.36], [2.4, 0.27], [2.5, 0.23]], "other_bands'_tops_eV": ["0.99", "1.20 (unfinished)", "1.36 (unfinished)", "1.44 (unfinished)", "1.47 (unfinished)"], "moved_with_spin": false, "rise_in_the_cell's_pressure_from_start_to_top_GPa": -0.04}}, {"cell": 2, "solution_energy_eV": {"r²SCAN": 1.0, "PBEsol": 0.9, "RPBE": 0.93}, "barrier_eV": {"r²SCAN": 1.0, "PBEsol": 1.05, "RPBE": 0.86}, "top_over_the_element_eV": {"r²SCAN": 2.0, "PBEsol": 1.96, "RPBE": 1.78}, "end_over_start_eV": {"r²SCAN": 0.07, "PBEsol": -0.01, "RPBE": -0.06}, "log10_of_the_hop's_rate_per_s": {"100 °C": {"r²SCAN": -0.6, "PBEsol": -1.4, "RPBE": 1.3, "spread": 2.7}, "400 °C": {"r²SCAN": 5.7, "PBEsol": 5.2, "RPBE": 6.7, "spread": 1.5}}, "host_settled_by_eV": {"r²SCAN": 0.06}, "in_r²SCAN": {"start's_distance_from_the_void_Å": 1.7, "at_the_start": {"neighbours": {"Cu": {"count": 6, "shortest_Å": 2.48, "mean_Å": 2.93}, "Zr": {"count": 8, "shortest_Å": 2.65, "mean_Å": 3.11}}, "charge_e": null, "moment_μB": 0.0, "cell's_moment_μB": 0.7, "atoms_near": "Cu 0.38 1.66 1.81; Zr 0.91 -1.31 -2.12; Cu -2.19 -1.59 0.45; Zr -2.31 1.26 1.06; Zr 0.77 2.84 -0.76; Cu 2.48 0.95 -1.48; Cu 1.68 -0.54 2.49; Zr 0.07 -2.99 0.65; Cu -0.09 1.22 -2.81; Zr 2.81 -1.28 0.20; Zr -0.86 -0.96 2.91; Cu -2.08 1.88 -1.54; Zr -2.28 -0.65 -2.17"}, "host_atoms_displaced_over_1_Å_at_the_start": {"Cu": 2, "Zr": 2}, "rise_in_the_cell's_pressure_on_insertion_GPa": 1.18, "estimated_change_at_a_relaxed_volume_eV": {"solution_energy": -0.07, "barrier": -0.03}, "at_the_top": {"neighbours": {"Cu": {"count": 5, "shortest_Å": 2.44, "mean_Å": 2.73}, "Zr": {"count": 5, "shortest_Å": 2.81, "mean_Å": 2.9}}, "charge_e": 0.03, "volume_Å³": 19.1, "moment_μB": 0.0, "cell's_moment_μB": 1.3, "atoms_near": "Cu 1.38 -0.36 1.98; Cu -1.73 1.06 -1.50; Cu 0.58 0.46 -2.55; Cu -1.23 -2.40 0.63; Zr 1.48 -1.93 -1.40; Zr -1.72 -0.31 2.23; Zr 0.17 2.25 1.78; Zr 1.87 2.15 -0.63; Zr -1.67 -1.60 -1.99; Cu -1.22 3.01 -0.24; Cu -3.30 -1.07 0.08; Cu -3.16 1.55 0.46"}, "moving_most_across_the_top": "the guest", "at_the_end": {"neighbours": {"Cu": {"count": 4, "shortest_Å": 2.5, "mean_Å": 2.8}, "Zr": {"count": 9, "shortest_Å": 2.59, "mean_Å": 3.17}}, "charge_e": null, "moment_μB": 0.1, "cell's_moment_μB": 1.6}, "jump_Å": 3.47, "neighbours_left_behind": 10, "other_atoms_that_moved_over_1_Å": ["Cu 1.5", "Zr 1.4", "Zr 1.1"], "band": [[0.0, 0.0], [0.2, 0.43], [0.5, 0.18], [1.4, 0.93], [2.0, 0.81], [2.3, 0.73], [2.4, 0.81], [2.4, 0.66], [2.6, 0.85], [3.0, 0.47], [3.5, 0.08]], "other_bands'_tops_eV": ["0.93", "0.95", "1.17 (unfinished)", "1.19 (unfinished)", "1.58 (unfinished)"], "moved_with_spin": false, "rise_in_the_cell's_pressure_from_start_to_top_GPa": 0.27}}, {"cell": 3, "solution_energy_eV": {"r²SCAN": 0.78, "PBEsol": 0.88, "RPBE": 0.86}, "barrier_eV": {"PBEsol": 0.93, "RPBE": 0.83}, "top_over_the_element_eV": {"r²SCAN": 1.66, "PBEsol": 1.82, "RPBE": 1.69}, "end_over_start_eV": {"r²SCAN": 0.37, "PBEsol": 0.48, "RPBE": 0.44}, "log10_of_the_hop's_rate_per_s": {"100 °C": {"r²SCAN": 1.1, "PBEsol": 0.3, "RPBE": 1.7, "spread": 1.4}, "400 °C": {"r²SCAN": 6.6, "PBEsol": 6.2, "RPBE": 7.0, "spread": 0.8}}, "in_r²SCAN": {"start's_distance_from_the_void_Å": 1.2, "at_the_start": {"neighbours": {"Cu": {"count": 6, "shortest_Å": 2.49, "mean_Å": 2.85}, "Zr": {"count": 6, "shortest_Å": 2.71, "mean_Å": 2.89}}, "charge_e": null, "moment_μB": 0.0, "cell's_moment_μB": 2.4, "atoms_near": "Cu -1.26 -0.40 2.11; Zr 1.73 1.89 -0.88; Cu -0.87 1.84 -1.89; Zr 2.06 -1.92 -0.19; Cu 1.32 -0.92 2.34; Zr -1.08 -2.37 -1.16; Cu -0.36 -2.55 1.29; Zr -2.66 1.22 0.22; Zr 0.74 -0.53 -2.81; Cu -2.11 -0.22 -2.15; Zr 1.16 1.81 2.15; Cu -0.53 3.07 0.28; Cu -2.97 -1.55 1.05"}, "host_atoms_displaced_over_1_Å_at_the_start": {"Cu": 1}, "rise_in_the_cell's_pressure_on_insertion_GPa": 1.48, "estimated_change_at_a_relaxed_volume_eV": {"solution_energy": -0.1, "barrier": -0.03}, "at_the_top": {"neighbours": {"Cu": {"count": 3, "shortest_Å": 2.51, "mean_Å": 2.73}, "Zr": {"count": 7, "shortest_Å": 2.62, "mean_Å": 2.94}}, "charge_e": -0.6, "volume_Å³": 22.5, "moment_μB": 0.0, "cell's_moment_μB": 0.7, "atoms_near": "Cu 0.28 -0.31 2.48; Zr 0.18 2.51 -0.72; Cu -2.06 0.53 1.55; Zr 1.64 -2.27 -0.40; Zr -0.80 0.20 -2.74; Zr -2.40 -1.43 -0.72; Zr 2.33 0.48 -1.81; Zr 2.52 1.07 1.24; Cu -1.65 -1.85 1.75; Zr -0.25 2.51 2.24"}, "moving_most_across_the_top": "the guest", "at_the_end": {"neighbours": {"Cu": {"count": 5, "shortest_Å": 2.57, "mean_Å": 2.91}, "Zr": {"count": 9, "shortest_Å": 2.93, "mean_Å": 3.2}}, "charge_e": -0.15, "volume_Å³": 21.6, "moment_μB": 0.1, "cell's_moment_μB": 2.2}, "jump_Å": 2.81, "neighbours_left_behind": 5, "other_atoms_that_moved_over_1_Å": ["Zr 3.0", "Cu 2.1", "Zr 2.0", "Cu 1.4", "Zr 1.3", "Cu 1.0"], "band": [[0.0, 0.0], [0.5, 0.13], [1.0, 0.48], [1.6, 0.95], [2.1, 0.52], [2.4, 0.32], [2.5, 0.43], [2.7, 0.6], [2.8, 0.52], [2.8, 0.39]], "band's_warnings": ["neb_end_point"], "other_bands'_tops_eV": ["0.97", "0.99", "1.43 (unfinished)", "1.46 (unfinished)", "2.78 (unfinished)"], "moved_with_spin": false, "rise_in_the_cell's_pressure_from_start_to_top_GPa": 0.23}}, {"cell": 3, "doubts": ["Some of these results are doubtful; see the notes after them."], "solution_energy_eV": {"r²SCAN": 0.78, "PBEsol": 0.79, "RPBE": 0.71}, "barrier_eV": {"r²SCAN": 0.6, "PBEsol": 0.56, "RPBE": 0.62}, "top_over_the_element_eV": {"r²SCAN": 1.38, "PBEsol": 1.35, "RPBE": 1.33}, "end_over_start_eV": {"r²SCAN": -0.49, "PBEsol": -0.58, "RPBE": -0.48}, "log10_of_the_hop's_rate_per_s": {"100 °C": {"r²SCAN": 4.8, "PBEsol": 5.3, "RPBE": 4.5, "spread": 0.8}, "400 °C": {"r²SCAN": 8.7, "PBEsol": 8.9, "RPBE": 8.5, "spread": 0.4}}, "in_r²SCAN": {"start's_distance_from_the_void_Å": 1.2, "at_the_start": {"neighbours": {"Cu": {"count": 4, "shortest_Å": 2.75, "mean_Å": 2.91}, "Zr": {"count": 8, "shortest_Å": 2.66, "mean_Å": 3.03}}, "charge_e": -0.58, "volume_Å³": 22.6, "moment_μB": 0.0, "atoms_near": "Zr 1.92 0.41 1.79; Cu -0.79 2.13 -1.55; Cu -0.60 2.69 0.79; Zr 0.58 0.00 -2.81; Cu -1.34 1.08 2.32; Zr -2.92 0.56 -0.07; Zr -1.39 -1.70 2.07; Zr 1.14 -2.76 0.57; Zr 1.82 2.31 -0.89; Zr -1.84 -2.36 -0.96; Cu 0.71 -2.37 -1.96; Zr 3.26 -0.53 -0.92; Cu -2.18 0.34 -2.64"}, "host_atoms_displaced_over_1_Å_at_the_start": {"Cu": 2, "Zr": 1}, "rise_in_the_cell's_pressure_on_insertion_GPa": 1.28, "estimated_change_at_a_relaxed_volume_eV": {"solution_energy": -0.07, "barrier": 0.0}, "at_the_top": {"neighbours": {"Cu": {"count": 3, "shortest_Å": 2.71, "mean_Å": 2.96}, "Zr": {"count": 9, "shortest_Å": 2.55, "mean_Å": 3.05}}, "charge_e": -0.84, "volume_Å³": 23.1, "moment_μB": 0.0, "cell's_moment_μB": 0.7, "atoms_near": "Zr -1.24 1.98 1.03; Zr -0.44 -2.34 -1.08; Cu -0.91 1.63 -1.97; Zr -0.01 -0.61 2.80; Zr 2.35 -1.53 0.71; Zr 2.10 1.50 1.60; Zr 2.03 1.17 -1.95; Cu 0.62 2.94 -0.66; Cu 1.99 -1.38 -1.91; Zr -2.84 -0.17 -1.46; Zr -2.80 -0.64 1.79; Cu -1.42 -2.88 1.54"}, "moving_most_across_the_top": "Cu, 5.1 Å from the guest", "at_the_end": {"neighbours": {"Cu": {"count": 5, "shortest_Å": 2.82, "mean_Å": 3.13}, "Zr": {"count": 9, "shortest_Å": 2.84, "mean_Å": 3.18}}, "charge_e": null, "moment_μB": 0.0, "cell's_moment_μB": 2.1}, "jump_Å": 3.14, "neighbours_left_behind": 6, "other_atoms_that_moved_over_1_Å": ["Cu 2.8", "Zr 2.7", "Cu 1.8", "Cu 1.3", "Cu 1.2", "Zr 1.2"], "band": [[0.0, 0.0], [0.3, 0.3], [0.4, 0.34], [0.8, 0.45], [1.6, 0.48], [1.8, 0.47], [1.8, 0.69], [2.0, 0.47], [2.7, 0.21], [3.1, -0.08], [3.1, -0.63]], "other_bands'_tops_eV": ["1.05", "1.03 (unfinished)", "1.28 (unfinished)", "1.54 (unfinished)", "1.55 (unfinished)", "1.64 (unfinished)"], "moved_with_spin": false, "rise_in_the_cell's_pressure_from_start_to_top_GPa": -0.02}, "notes_on_the_results": {"doubts": ["The motion across the top is chiefly that of other atoms, so the barrier of the hopping atom's own step may differ."]}}], "run_times": ["a search for paths on the learned potential PET-MAD-S 1.6 (101 atoms): 2,699 s on 16 vCPUs (Intel Xeon).", "r²SCAN relaxations and elastic bands in our DFT code, for a guest in a void, 13 runs (101 atoms): 65 to 141 s each on one H100.", "searches for saddles and their ends with a learned potential, and not DFT, 7 runs (101 atoms): 80 to 138 s each on one shared H100.", "searches for lower electronic states, and single points in r²SCAN, PBEsol and RPBE, in our DFT code, 8 runs (100 to 101 atoms): 48 to 277 s each on one H100.", "a search for paths on the learned potential PET-MAD-S 1.6 (101 atoms): 2,688 s on 4 vCPUs (AMD EPYC).", "r²SCAN relaxation of an element's crystal in our DFT code (1 atoms): 9 s on 8 vCPUs (AMD EPYC).", "PBEsol relaxation of an element's crystal in our DFT code (1 atoms): 7 s on 8 vCPUs (AMD EPYC).", "RPBE relaxation of an element's crystal in our DFT code (1 atoms): 6 s on 8 vCPUs (AMD EPYC).", "searches for lower electronic states, and single points in r²SCAN, PBEsol and RPBE, in our DFT code, 2 runs (100 atoms): 63 to 140 s each on one H200."]}